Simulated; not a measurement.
{"formula": "La5Sn3", "space_group": "I4/mcm", "property": "plasma frequency and Fermi velocity", "method": {"name": "r²SCAN", "program": "The DFT code and BoltzTraP2 26.3.1", "known_error": "In our tests on 28 metals, its plasma frequencies missed the measured ones by 13% in the median and were mostly too high, most of all in the magnets Fe and FeSn, at 1.7 and 2.6 times the measured."}, "notes": ["BoltzTraP2 interpolated the bands from 707 irreducible k-points. The sums over the Fermi surface are at 300 K, without spin–orbit coupling. The plasma frequency is Drude's, unscreened. All electrons are taken to have one mean free path λ, which isn't calculated. Correlations that make electrons heavier are left out.", "These are the figures of the magnetic order that is given, and can change much with that order.", "The remaining notes are on the crystal's structure and ground state.", "r²SCAN can give a metal moments that are too large, or that the real one lacks, and can choose the wrong order."], "structure": {"cell": {"a": 12.849, "c": 6.47}, "sites": [["La", "4b", 0, 0.5, 0.25], ["La", "16k", 0.0833, 0.2152, 0], ["Sn", "4a", 0, 0, 0.25], ["Sn", "8h", 0.1602, 0.6602, 0]], "relaxed_in": "r²SCAN", "starting_structure": "a calculated one from the Materials Project"}, "values": {"plasma_frequency_eV": 1.9, "rms_fermi_velocity_1e5_m_per_s": 2.3, "resistivity_times_mean_free_path_1e-16_ohm_m2": 36.8, "lowest_plasma_frequency_eV": 1.33, "highest_plasma_frequency_eV": 2.69, "resistivity_times_mean_free_path_along_best_axis_1e-16_ohm_m2": 21.3, "resistivity_times_mean_free_path_along_worst_axis_1e-16_ohm_m2": 57.6, "spin_polarisation_of_current_percent": 16}, "ground_state": {"method": "r²SCAN", "program": "dft", "energy_above_hull_meV_per_atom": 0, "magnetic_order": "ferromagnetic"}, "notes_on_the_results": {"notes": ["The plasma frequency is 1.33 eV in the ab plane and 2.69 along c, with a root mean square of 1.90.", "The resistivity times λ is 57.6 × 10⁻¹⁶ Ω m² in the ab plane and 21.3 along c, with a harmonic mean of 36.8.", "The mean plasma frequency is 1.44 eV for the majority spin and 1.23 eV for the minority spin, which add in squares. In these sums the two spins have 0.65 and 0.22 states per eV and atom, with root-mean-square velocities of 2.03 and 2.95 × 10⁵ m/s. With one relaxation time, the current's spin polarisation is 16%, in favour of the majority spin."]}, "run_times": {"this_property": ["r²SCAN single point with band energies, 10 runs (16 atoms, 160 k-points, spin-polarised): from 40 s (bands at 26 k-points) to 3.3 min (bands at 320 k-points) on 16 vCPUs (AMD EPYC), summing to 20 min.", "BoltzTraP2, band interpolation and Boltzmann transport, 5 runs (16 atoms): from 3 s (15 bands, 26 irreducible k-points) to 9 s (17 bands, 707 irreducible k-points) on 4 vCPUs (Intel Xeon), summing to 25 s.", "Together these used 5.3 vCPU-hours."]}}